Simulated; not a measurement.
{"formula": "PdGeSe4", "space_group": "P2/m", "property": "one free layer's structure and bands, and the energy to peel it off the crystal", "method": {"name": "r²SCAN+rVV10, with HSE06 for the gap that is marked so", "program": "dft", "known_error": "In our tests its exfoliation energies lay within the wide scatter of measurements for three crystals and 35% under the one measurement for a fourth, the gaps of 11 monolayers were on average a fifth narrower than tunnelling spectra give on a substrate (which itself narrows them), and the ionisation energies of three dichalcogenides were within 0.15 eV of the usual values on a substrate, so that with the narrow gaps their affinities came out 0.4 to 0.6 eV too large, while wide-gap BN's ionisation energy was 1.5 eV too small. Those tests were all without HSE06."}, "notes": ["The layer's values leave out spin–orbit coupling.", "The shortest contact between the crystal's layers is Se–Se.", "The layer was relaxed with about 14 Å of vacuum between its images, keeping its symmetry, and wasn't tested for distortions or unstable vibrations. Its cell is converged to about 0.3% by its stress, with any steps made between relaxations in fixed cells.", "The space group and the ground state are the bulk crystal's, as are the sizes of the errors in the later notes, though their warnings about the method hold for the layer too."], "caution": "Some of these results are doubtful; see the notes after them.", "structure": {"free_layer": {"layer_group_in_its_standard_setting": "p2/m11", "cell": {"a": 3.617, "b": 6.249, "gamma": 90.0}, "columns": ["element", "x", "y", "height_Å"], "atoms": [["Pd", 0.0, 0.0, 0.0], ["Ge", 0.5, 0.5, 0.0], ["Se", 0.0, 0.3278, -1.45], ["Se", 0.5, 0.835, -1.381], ["Se", 0.5, 0.165, 1.381], ["Se", 0.0, 0.6722, 1.45]], "relaxed_in": "r²SCAN+rVV10"}, "bulk_crystal": {"cell": {"a": 6.262, "b": 3.628, "c": 6.294, "beta": 108.81}, "sites": [["Pd", "1a", 0, 0, 0], ["Ge", "1e", 0.5, 0.5, 0], ["Se", "2m", 0.2494, 0, 0.7573], ["Se", "2n", 0.2402, 0.5, 0.232]], "relaxed_in": "r²SCAN+rVV10", "starting_structure": "a calculated one from the Alexandria database"}}, "values": {"exfoliation_energy_meV_per_Å2": 19.1, "exfoliation_energy_meV_per_atom": 72, "exfoliation_energy_from_a_better_stacking_meV_per_Å2": 24.3, "layer_band_gap_eV": 0.55, "layer_gap_is_direct": false, "layer_least_direct_gap_eV": 0.94, "layer_valence_top_at": "Γ", "layer_conduction_bottom_at": "a point 0.5 of the way from Γ to S", "layer_band_gap_hse06_eV": 1.0, "layer_ionisation_energy_eV": 5.81, "layer_electron_affinity_eV": 5.25, "layer_magnetic_order": "none", "layer_thickness_between_outermost_nuclei_Å": 2.9, "layer_strain_when_freed_percent": {"least": -0.3, "greatest": -0.2}, "layer_spacing_in_the_crystal_Å": 5.96, "shortest_contact_between_layers_Å": 3.7}, "ground_state": {"method": "r²SCAN+rVV10", "program": "dft", "energy_above_hull_meV_per_atom": 40, "magnetic_order": "none"}, "notes_on_the_results": {"notes": ["By an estimate from runs of rigid layers, the crystal would gain 5.2 meV/Å² by sliding its layers to another stacking.", "Where the edges lie is less sure than the gap, since other valleys may come close.", "In HSE06, by the DFT code, at the same positions and without spin–orbit coupling, the layer's gap is 1.00 eV, indirect by 0.30 eV. The crystal's gap in HSE06 is 0.22 eV.", "The remaining notes are on the crystal's structure and ground state.", "The ground state's bands, in r²SCAN+rVV10, touch or overlap only slightly, and that functional can close a real gap."]}, "run_times": {"this_property": ["r²SCAN+rVV10 single point, 11 runs (6 atoms, 1,485 k-points): 16 to 38 s each on 16 vCPUs (AMD EPYC), summing to 4.5 min.", "r²SCAN+rVV10 single point, 2 runs (6 atoms, cell with vacuum): 12 s (45 k-points) and 29 s (135 k-points) on 4 vCPUs (AMD EPYC).", "r²SCAN+rVV10 relaxation in a fixed cell, 4 runs (6 atoms, 135 k-points, cell with vacuum): from 11 s (4 steps) to 14 s (5 steps) on 16 vCPUs (AMD EPYC), summing to 50 s.", "r²SCAN+rVV10 single point with band energies (6 atoms, 45 k-points, bands at 115 k-points, cell with vacuum): 22 s on 16 vCPUs (AMD EPYC).", "r²SCAN+rVV10 single point with band energies, 2 runs (6 atoms, 45 k-points, cell with vacuum): 16 s (bands at 36 k-points) and 20 s (bands at 15 k-points) on 4 vCPUs (AMD EPYC).", "HSE06 single point with band energies (6 atoms, 70 k-points, bands at 7 k-points): 32 s on 32 vCPUs (AMD EPYC).", "HSE06 single point with band energies, 2 runs (6 atoms, 120 k-points): 32 s (bands at 6 k-points) and 38 s (bands at 5 k-points) on 16 vCPUs (AMD EPYC).", "HSE06 single point (6 atoms, 70 k-points): 1.9 min on 32 vCPUs (AMD EPYC).", "HSE06 single point (6 atoms, 120 k-points): 47 s on 16 vCPUs (AMD EPYC).", "Together these used 3.4 vCPU-hours."]}}